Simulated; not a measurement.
{"material": "amorphous SiO₂/largely crystalline HfO₂ with an oxide layer of 50% Ga and 50% Sn", "family": "dipole layers between amorphous silica and largely crystalline hafnia", "design": {"dopant": "Sn", "codopant": "Ga", "share": 50}, "added_cations_1e14_per_cm2": {"Ga": 3.63, "Sn": 3.63}, "method": "Learned potentials made this structure. NEP89 quenched the two films, and PET-MAD relaxed them, and then, with every mass set to 25 u, melted the middle of the stack at 5000 K, held it at 3200 K for 4.5 ps, cooled it to 1400 K in 9 ps and then to 100 K, and relaxed it. r²SCAN at 500 eV (PAW, Γ point, dipole correction) then relaxed it for up to 12 steps, towards 0.12 eV/Å. Atoms tagged 0 stayed where the potentials put them, and those tagged 2 moved as one body. The undoped stacks' and crystalline oxides' values were calculated beforehand in the DFT code, with the same PAW files. A threshold shift is the vacuum step of a blank, which is the same stack with a layer of HfO₂, less this stack's.", "check_against_measurements": "This method missed its check: for six elements, differences between mean shifts were 0.32 V off, where 0.25 was allowed and predicting no change gives 0.44. That supports a large change's direction, and not its size. The other quantities are unchecked. No measured shift was compared for Ga. No measured shift was compared for Sn.", "limits": "There is no silicon channel, gate metal or fixed charge, and the layer was put at the interface by hand. The potentials have no explicit long-range electrostatics. PET-MAD's energies favour large dipoles more than r²SCAN's do, so it probably exaggerates differences between layers. The slab's free faces can set its gap. The melt's height is fixed by an assumed volume for each oxide, which the added thickness mostly repeats.", "note": "This is one small glass. Its step scatters from glass to glass by 0.6 to 1.2 V, depending on the layer, so only the mean of many is a prediction. A state's shares are as the DFT code divides it among the atoms, and another division would give other shares.", "zero_of_the_shifts": "The blank only adds HfO₂ to HfO₂, which should shift nothing, yet its vacuum step lies 0.26 ± 0.05 V from that of the stack with no layer, for an unknown cause. So the zero of these shifts is unsure by about that much, and those from the blank were mostly more negative than the measured ones.", "threshold_shift_of_all_cells_V": {"mean": 0.035, "standard_error": 0.071, "cells": 122, "mean_from_the_stack_with_no_layer": 0.296}, "r2SCAN": {"vacuum_step_hafnia_less_silica_eV": -0.026, "slab_gap_eV": 2.103, "highest_filled_state_shares": {"O": 0.95, "Si": 0.0, "Hf": 0.05, "Ga": 0.0, "Sn": 0.0}, "lowest_empty_state_shares": {"O": 0.55, "Si": 0.05, "Hf": 0.03, "Ga": 0.03, "Sn": 0.35}, "threshold_shift_V": -0.94, "largest_force_left_eV_per_angstrom": 2.939, "dopants": {"Ga": {"effective_coordination_number": 4.0, "oxygen_bond_angstrom": 1.858, "share_of_its_oxygens_on_Si": 0.5, "share_of_its_oxygens_on_Hf": 0.38}, "Sn": {"effective_coordination_number": 4.22, "oxygen_bond_angstrom": 2.087, "share_of_its_oxygens_on_Si": 0.53, "share_of_its_oxygens_on_Hf": 0.35}}, "Si_O_Si_bridges": 40, "oxygens_on_one_Si": 16, "O_O_bonds": 1}, "HSE06_on_that_structure": {"vacuum_step_hafnia_less_silica_eV": -0.06, "slab_gap_eV": 3.118}, "structure_from_the_learned_potentials": {"cell_angstrom": [10.5, 10.5, 29.0], "elements": "O Si Si Si O O O Si O O O O O O O Si O O Si Si O O Si O O Si O O Si O Si O Si O Si O O O Si O O O O O Si Si O O O Si O O O O Si O O Si O O O O O Si O Si O Si Si Si O O O O Hf O O O Hf Hf O Hf O Hf Hf O O Hf O O O O Hf O O O O Hf Hf O O O Hf O O Hf O O O O Hf O Hf Hf O O Hf Hf Hf O O O O O O O O O Hf O O Hf Hf Hf Hf O O O O Hf O O O O O O O Ga O O Ga O O Ga Sn O Sn O O Sn Sn O O Ga O O", "tags": "0001010110010101001110110111000101111000000100001001010101111010110001011212121111122222121211121222222211212221121212112122121111212212112221111111111111111111111111", "positions_angstrom": [[7.743, 0.365, 5.625], [9.655, 6.299, 8.244], [7.18, 1.645, 6.5], [9.59, 6.456, 11.382], [1.966, 5.513, 5.827], [2.709, 4.331, 9.641], [10.245, 7.582, 7.459], [2.599, 8.717, 10.258], [4.055, 9.078, 10.936], [6.762, 8.245, 5.431], [7.498, 1.3, 8.078], [10.008, 0.376, 10.642], [8.402, 5.485, 7.593], [7.491, 4.344, 10.789], [0.429, 5.288, 8.166], [1.094, 8.46, 12.716], [3.124, 0.401, 6.852], [3.268, 7.054, 7.59], [6.038, 1.933, 12.462], [0.495, 3.63, 11.997], [3.662, 10.001, 13.613], [9.973, 4.476, 5.874], [3.146, 5.683, 10.462], [1.496, 5.004, 15.554], [5.882, 6.712, 7.418], [9.315, 8.398, 16.694], [6.692, 3.905, 16.154], [7.209, 9.883, 10.12], [1.796, 0.036, 7.722], [5.55, 1.588, 6.301], [4.544, 6.226, 8.176], [1.664, 9.28, 11.439], [3.195, 3.532, 8.268], [9.299, 6.68, 9.786], [8.434, 3.09, 10.973], [9.305, 2.649, 9.66], [0.329, 8.672, 17.058], [1.057, 1.199, 8.616], [6.973, 10.341, 8.627], [4.412, 6.795, 5.291], [4.245, 4.676, 7.794], [9.366, 8.758, 5.44], [4.045, 2.17, 8.377], [1.602, 3.628, 13.124], [7.913, 9.271, 6.02], [8.308, 4.665, 6.196], [7.144, 5.593, 5.392], [2.264, 9.379, 8.767], [1.056, 2.603, 10.839], [2.872, 6.86, 6.012], [5.365, 10.351, 8.269], [4.628, 6.204, 9.797], [7.734, 9.245, 7.669], [2.32, 7.081, 10.224], [6.051, 6.814, 5.806], [7.939, 1.724, 16.995], [7.751, 3.126, 6.17], [4.66, 9.66, 12.363], [0.5, 9.625, 13.692], [2.001, 7.414, 13.498], [8.912, 8.77, 15.045], [1.903, 3.441, 7.256], [9.455, 3.056, 12.268], [0.908, 4.65, 6.733], [0.057, 5.148, 11.493], [9.517, 10.029, 14.103], [0.64, 10.018, 6.75], [0.274, 8.526, 6.259], [4.538, 0.976, 7.419], [0.137, 1.664, 9.892], [1.712, 7.989, 5.621], [10.331, 7.704, 12.047], [5.692, 8.994, 18.068], [2.189, 5.771, 21.887], [10.127, 5.016, 16.55], [10.162, 2.276, 21.681], [6.006, 0.312, 19.837], [2.19, 9.272, 21.89], [4.352, 2.244, 19.668], [4.636, 5.582, 19.538], [5.089, 3.258, 12.334], [10.223, 6.002, 19.624], [8.907, 6.826, 16.769], [3.655, 9.27, 23.288], [6.32, 0.527, 22.186], [7.435, 2.278, 21.888], [4.907, 5.776, 21.704], [6.32, 7.525, 22.186], [5.375, 0.335, 16.155], [4.95, 0.524, 23.66], [3.978, 4.771, 17.326], [7.766, 4.027, 23.704], [6.551, 0.366, 17.763], [9.066, 4.553, 18.266], [8.352, 2.338, 19.414], [7.432, 9.277, 21.891], [6.184, 5.861, 17.948], [3.655, 2.27, 23.288], [8.912, 2.276, 23.268], [10.204, 7.526, 23.635], [7.764, 0.528, 23.703], [10.161, 5.775, 21.681], [3.654, 5.77, 23.286], [4.907, 9.276, 21.705], [8.626, 7.133, 19.629], [1.971, 7.707, 17.992], [2.507, 7.52, 23.704], [3.027, 2.184, 18.035], [2.507, 4.021, 23.704], [4.951, 7.522, 23.661], [1.076, 0.521, 22.169], [1.96, 0.576, 16.241], [7.154, 7.562, 18.479], [1.075, 4.02, 22.166], [3.445, 0.54, 20.059], [2.507, 0.52, 23.709], [10.26, 2.63, 19.183], [8.912, 5.774, 23.268], [5.474, 5.416, 16.03], [9.199, 4.075, 15.091], [10.206, 4.022, 23.637], [5.969, 7.488, 20.113], [10.203, 0.525, 23.636], [4.951, 4.024, 23.662], [3.562, 7.257, 19.286], [4.908, 2.277, 21.705], [2.876, 9.479, 18.282], [0.629, 4.141, 20.102], [4.439, 9.246, 19.645], [0.995, 7.466, 20.017], [2.19, 2.269, 21.89], [7.227, 3.521, 18.328], [1.075, 7.522, 22.166], [8.911, 9.275, 23.268], [8.078, 2.494, 15.201], [7.434, 5.776, 21.889], [6.185, 4.097, 19.986], [3.536, 4.052, 19.975], [7.765, 7.525, 23.703], [6.32, 4.026, 22.187], [10.16, 9.275, 21.681], [9.326, 0.981, 14.644], [5.682, 2.201, 18.154], [5.807, 8.606, 12.796], [8.402, 9.677, 12.882], [0.576, 3.238, 17.295], [8.188, 6.549, 12.295], [2.039, 0.588, 18.139], [3.489, 5.279, 11.949], [0.687, 0.907, 19.32], [3.412, 3.884, 13.351], [3.454, 2.643, 14.951], [0.834, 6.004, 17.91], [2.567, 6.417, 14.902], [7.416, 7.868, 13.625], [5.275, 0.62, 11.98], [2.514, 3.534, 16.649], [4.038, 5.248, 14.52], [7.397, 1.829, 11.408], [5.98, 5.332, 11.875], [3.643, 0.596, 15.296], [3.047, 7.334, 16.365], [8.152, 9.22, 17.512], [8.366, 0.07, 11.264], [6.675, 1.922, 13.909], [6.56, 6.771, 14.971]]}, "structure_after_r2SCAN": {"cell_angstrom": [10.5, 10.5, 29.0], "elements": "O Si Si Si O O O Si O O O O O O O Si O O Si Si O O Si O O Si O O Si O Si O Si O Si O O O Si O O O O O Si Si O O O Si O O O O Si O O Si O O O O O Si O Si O Si Si Si O O O O Hf O O O Hf Hf O Hf O Hf Hf O O Hf O O O O Hf O O O O Hf Hf O O O Hf O O Hf O O O O Hf O Hf Hf O O Hf Hf Hf O O O O O O O O O Hf O O Hf Hf Hf Hf O O O O Hf O O O O O O O Ga O O Ga O O Ga Sn O Sn O O Sn Sn O O Ga O O", "tags": "0001010110010101001110110111000101111000000100001001010101111010110001011212121111122222121211121222222211212221121212112122121111212212112221111111111111111111111111", "positions_angstrom": [[7.743, 0.365, 5.625], [9.655, 6.299, 8.244], [7.18, 1.645, 6.5], [9.61, 6.466, 11.361], [1.966, 5.513, 5.827], [2.715, 4.294, 9.65], [10.245, 7.582, 7.459], [2.569, 8.644, 10.195], [4.064, 8.966, 10.765], [6.762, 8.245, 5.431], [7.498, 1.3, 8.078], [9.992, 0.424, 10.578], [8.402, 5.485, 7.593], [7.49, 4.436, 10.609], [0.429, 5.288, 8.166], [1.144, 8.427, 12.686], [3.124, 0.401, 6.852], [3.268, 7.054, 7.59], [5.966, 1.948, 12.191], [0.441, 3.613, 11.95], [3.622, 9.849, 13.35], [9.973, 4.476, 5.874], [3.1, 5.669, 10.444], [1.586, 4.898, 15.457], [5.882, 6.712, 7.418], [9.365, 8.44, 16.491], [6.798, 3.89, 15.851], [7.172, 9.851, 10.114], [1.796, 0.036, 7.722], [5.55, 1.588, 6.301], [4.544, 6.226, 8.176], [1.665, 9.228, 11.381], [3.195, 3.532, 8.268], [9.336, 6.714, 9.777], [8.389, 3.137, 10.782], [9.309, 2.696, 9.513], [0.381, 8.688, 16.852], [1.057, 1.199, 8.616], [6.973, 10.341, 8.627], [4.412, 6.795, 5.291], [4.245, 4.676, 7.794], [9.366, 8.758, 5.44], [4.045, 2.17, 8.377], [1.56, 3.563, 13.071], [7.913, 9.271, 6.02], [8.308, 4.665, 6.196], [7.144, 5.593, 5.392], [2.264, 9.379, 8.767], [1.01, 2.639, 10.773], [2.872, 6.86, 6.012], [5.365, 10.351, 8.269], [4.604, 6.182, 9.798], [7.734, 9.245, 7.669], [2.258, 7.03, 10.148], [6.051, 6.814, 5.806], [7.906, 1.648, 16.543], [7.751, 3.126, 6.17], [4.687, 9.592, 12.126], [0.591, 9.625, 13.639], [2.038, 7.377, 13.449], [8.952, 8.819, 14.895], [1.903, 3.441, 7.256], [9.362, 3.044, 12.124], [0.908, 4.65, 6.733], [0.04, 5.148, 11.497], [9.587, 10.049, 13.928], [0.64, 10.018, 6.75], [0.274, 8.526, 6.259], [4.538, 0.976, 7.419], [0.113, 1.708, 9.82], [1.712, 7.989, 5.621], [10.32, 7.674, 12.124], [5.826, 8.957, 17.901], [2.217, 5.681, 21.667], [10.217, 4.873, 16.377], [10.19, 2.186, 21.461], [5.891, 0.403, 19.822], [2.218, 9.182, 21.67], [4.545, 2.484, 19.406], [4.772, 5.553, 19.27], [5.009, 3.252, 12.067], [10.262, 5.895, 19.449], [8.914, 6.881, 16.636], [3.684, 9.18, 23.068], [6.348, 0.437, 21.966], [7.463, 2.188, 21.668], [4.936, 5.686, 21.484], [6.348, 7.435, 21.966], [5.378, 0.17, 15.732], [4.979, 0.434, 23.44], [4.131, 4.601, 17.193], [7.794, 3.937, 23.484], [6.498, 0.342, 17.224], [9.122, 4.449, 18.058], [8.428, 2.12, 19.034], [7.461, 9.187, 21.671], [6.286, 5.822, 17.707], [3.684, 2.18, 23.068], [8.94, 2.186, 23.048], [10.233, 7.436, 23.415], [7.792, 0.438, 23.483], [10.189, 5.685, 21.461], [3.683, 5.68, 23.066], [4.935, 9.186, 21.484], [8.624, 7.003, 19.46], [1.894, 7.666, 17.814], [2.536, 7.43, 23.484], [3.066, 2.109, 17.962], [2.536, 3.931, 23.484], [4.979, 7.432, 23.441], [1.104, 0.431, 21.949], [2.073, 0.332, 16.101], [7.346, 7.488, 18.171], [1.104, 3.93, 21.946], [4.572, 0.334, 19.377], [2.535, 0.43, 23.489], [10.366, 2.476, 19.063], [8.94, 5.684, 23.048], [5.579, 5.356, 15.83], [9.254, 4.149, 14.822], [10.234, 3.932, 23.416], [6.023, 7.332, 19.83], [10.231, 0.435, 23.416], [4.979, 3.934, 23.442], [3.534, 7.07, 19.055], [4.936, 2.187, 21.485], [2.794, 9.385, 18.507], [0.712, 4.067, 19.861], [4.554, 8.78, 19.406], [1.012, 7.338, 19.786], [2.218, 2.179, 21.67], [7.37, 3.341, 17.984], [1.103, 7.432, 21.946], [8.94, 9.185, 23.048], [8.159, 2.545, 14.795], [7.463, 5.686, 21.669], [6.205, 3.922, 19.643], [3.58, 4.088, 19.825], [7.794, 7.435, 23.483], [6.348, 3.936, 21.967], [10.189, 9.185, 21.461], [9.425, 1.034, 14.392], [5.76, 2.097, 17.814], [5.876, 8.613, 12.582], [8.45, 9.694, 12.758], [0.657, 3.121, 17.143], [8.164, 6.531, 12.202], [2.126, 0.486, 17.936], [3.363, 5.313, 11.948], [0.947, 0.855, 19.318], [3.372, 3.839, 13.179], [3.487, 2.541, 14.766], [0.786, 5.996, 17.671], [2.635, 6.351, 14.806], [7.442, 7.915, 13.491], [5.2, 0.602, 11.801], [2.618, 3.443, 16.486], [4.062, 5.126, 14.426], [7.301, 1.89, 11.134], [6.042, 5.414, 11.695], [3.613, 0.516, 14.908], [3.075, 7.294, 16.27], [8.239, 9.278, 17.337], [8.361, 0.101, 11.171], [6.652, 1.98, 13.629], [6.573, 6.849, 14.859]]}, "run_times": ["melt and quench of 2 cells with the learned potential PET-MAD, 64 runs (166 atoms): 2,485 to 5,979 s each on 4 vCPUs (AMD EPYC, Intel Xeon).", "r²SCAN relaxation, 128 runs (166 atoms): 150 to 1,558 s each on 16 vCPUs (AMD EPYC, Intel Xeon).", "HSE06 single point, 4 runs (166 atoms): 434 to 637 s each on 16 vCPUs (AMD EPYC)."]}